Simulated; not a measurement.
{"material": "amorphous SiO₂/largely crystalline HfO₂ with an oxide layer of 75% Ga and 25% Sm", "family": "dipole layers between amorphous silica and largely crystalline hafnia", "design": {"dopant": "Ga", "codopant": "Sm", "share": 25}, "added_cations_1e14_per_cm2": {"Ga": 5.44, "Sm": 1.81}, "method": "Learned potentials made this structure. NEP89 quenched the two films, and PET-MAD relaxed them, and then, with every mass set to 25 u, melted the middle of the stack at 5000 K, held it at 3200 K for 4.5 ps, cooled it to 1400 K in 9 ps and then to 100 K, and relaxed it. r²SCAN in our DFT code at 500 eV (PAW, Γ point, dipole correction) then relaxed it for up to 12 steps, towards 0.12 eV/Å. Atoms tagged 0 stayed where the potentials put them, and those tagged 2 moved as one body. The undoped stacks' and crystalline oxides' values were calculated beforehand in our DFT code, with the same PAW files. A threshold shift is the vacuum step of a blank, which is the same stack with a layer of HfO₂, less this stack's. The learned potential is poor for open 4f shells, so it melted Y in place of Sm, and only the DFT relaxation tells the two apart. There Sm is trivalent, with its 4f electrons held in the core, so their levels are left out of the gap.", "check_against_measurements": "This method missed its check: for six elements, differences between mean shifts were 0.32 V off, where 0.25 was allowed and predicting no change gives 0.44. That supports a large change's direction, and not its size. The other quantities are unchecked. No measured shift was compared for Ga. No measured shift was compared for Sm.", "limits": "There is no silicon channel, gate metal or fixed charge, and the layer was put at the interface by hand. The potentials have no explicit long-range electrostatics. PET-MAD's energies favour large dipoles more than r²SCAN's do, so it probably exaggerates differences between layers. The slab's free faces can set its gap. The melt's height is fixed by an assumed volume for each oxide, which the added thickness mostly repeats.", "note": "This is one small glass. Its step scatters from glass to glass by 0.6 to 1.2 V, depending on the layer, so only the mean of many is a prediction. A state's shares are as our DFT code divides it among the atoms, and another division would give other shares.", "caution": "Some of these results are doubtful; see the notes after them.", "zero_of_the_shifts": "The blank only adds HfO₂ to HfO₂, which should shift nothing, yet its vacuum step lies 0.26 ± 0.05 V from that of the stack with no layer, for an unknown cause. So the zero of these shifts is unsure by about that much, and those from the blank were mostly more negative than the measured ones. This layer's mean shift is negative from the blank and positive from the stack with no layer, so the calculation doesn't show which way it moves a threshold.", "threshold_shift_of_all_cells_V": {"mean": -0.118, "standard_error": 0.086, "cells": 127, "mean_from_the_stack_with_no_layer": 0.145}, "r2SCAN": {"vacuum_step_hafnia_less_silica_eV": -1.213, "slab_gap_eV": 4.392, "highest_filled_state_shares": {"O": 0.95, "Si": 0.02, "Hf": 0.01, "Ga": 0.01, "Sm": 0.01}, "lowest_empty_state_shares": {"O": 0.56, "Si": 0.06, "Hf": 0.18, "Ga": 0.19, "Sm": 0.02}, "threshold_shift_V": -0.692, "largest_force_left_eV_per_angstrom": 0.107, "dopants": {"Ga": {"effective_coordination_number": 4.34, "oxygen_bond_angstrom": 1.882, "share_of_its_oxygens_on_Si": 0.7, "share_of_its_oxygens_on_Hf": 0.35}, "Sm": {"effective_coordination_number": 4.67, "oxygen_bond_angstrom": 2.302, "share_of_its_oxygens_on_Si": 0.67, "share_of_its_oxygens_on_Hf": 0.22}}, "Si_O_Si_bridges": 38, "oxygens_on_one_Si": 20, "O_O_bonds": 0}, "structure_from_the_learned_potentials": {"cell_angstrom": [10.5, 10.5, 29.0], "elements": "O O O O O Si O Si O O O O Si O Si O Si O Si O O O O Si O Si Si Si O Si O O O Si O Si Si O Si Si O O Si O O Si O Si O O O O O O O Si Si O O O O Si O O O O O O Si O O Si O Hf O O O O Hf Hf O O Hf O O Hf O O Hf O Hf O O O O O Hf O Hf O O O O O O O Hf O O O Hf Hf Hf O O Hf O Hf Hf O O O Hf Hf Hf O O O O O O Hf Hf Hf O O Hf O O O O O O Hf Ga O O O O O O Ga O Sm O O Ga Sm Ga O O Ga Ga O", "tags": "00010111010101100110000000010110111000000010110111001100010111111011110112222121121122112121222212112222122121122112121222111122211211121111121211111111111111111111", "positions_angstrom": [[1.98, 3.914, 8.014], [7.871, 2.614, 8.132], [5.545, 5.747, 6.636], [5.42, 8.357, 10.476], [4.013, 0.08, 6.056], [1.86, 6.093, 10.624], [5.792, 5.6, 10.129], [1.146, 9.094, 10.598], [9.98, 6.447, 5.254], [7.046, 4.406, 12.261], [4.756, 4.007, 8.404], [1.981, 3.171, 12.923], [0.583, 4.335, 8.744], [7.282, 9.98, 9.837], [3.28, 2.695, 12.1], [0.914, 9.46, 8.994], [7.845, 2.907, 6.517], [1.163, 7.486, 10.304], [3.191, 0.572, 9.912], [8.814, 4.104, 5.996], [8.344, 1.584, 5.682], [6.611, 7.559, 8.313], [1.002, 4.284, 5.6], [5.262, 9.753, 6.672], [1.362, 9.98, 6.48], [8.335, 0.04, 6.204], [10.143, 5.045, 6.095], [9.599, 7.704, 15.026], [5.351, 8.254, 6.049], [3.283, 7.003, 15.783], [0.804, 4.954, 10.174], [2.798, 0.661, 8.308], [2.65, 9.744, 10.641], [5.003, 1.361, 14.584], [2.15, 5.914, 12.152], [9.176, 7.733, 5.893], [5.084, 4.227, 6.834], [10.095, 8.07, 7.189], [2.203, 3.553, 6.426], [0.196, 9.522, 7.545], [6.27, 3.27, 6.266], [4.989, 9.603, 8.259], [0.642, 2.853, 13.808], [9.394, 0.018, 7.459], [8.396, 1.913, 10.653], [4.357, 4.687, 9.841], [2.123, 1.965, 6.121], [6.366, 7.22, 9.875], [7.173, 5.263, 18.028], [9.798, 3.212, 13.032], [6.756, 10.362, 6.543], [8.835, 9.25, 5.275], [4.576, 10.267, 14.766], [6.574, 1.328, 14.161], [10.26, 2.956, 8.916], [2.582, 0.539, 6.708], [6.294, 7.138, 6.766], [4.817, 0.559, 10.249], [7.734, 7.048, 6.085], [3.579, 7.354, 18.481], [8.286, 4.416, 9.916], [7.348, 5.195, 10.957], [7.664, 6.804, 10.78], [3.229, 5.824, 9.723], [2.694, 1.785, 10.874], [10.331, 5.324, 7.697], [4.156, 3.782, 11.168], [10.368, 10.138, 11.065], [8.731, 2.923, 9.437], [3.767, 10.311, 17.886], [3.7, 4.014, 6.018], [5.686, 9.81, 9.713], [10.431, 9.186, 14.951], [1.829, 7.426, 22.218], [5.327, 0.743, 23.746], [0.079, 1.056, 21.919], [5.326, 3.55, 23.684], [1.952, 4.922, 19.618], [8.83, 2.176, 22.213], [5.346, 1.281, 18.161], [0.089, 7.705, 18.231], [1.827, 0.743, 23.741], [3.582, 3.671, 19.698], [5.365, 2.466, 20.033], [5.33, 8.803, 23.692], [5.33, 7.427, 22.222], [3.496, 2.394, 18.199], [1.759, 7.743, 20.147], [3.58, 10.092, 23.317], [5.469, 7.718, 20.033], [0.08, 10.094, 23.315], [3.26, 6.993, 14.204], [3.578, 1.057, 21.926], [8.829, 5.99, 23.743], [5.324, 5.989, 23.745], [7.083, 8.835, 21.74], [1.81, 1.164, 18.353], [0.078, 6.309, 21.924], [8.802, 1.181, 18.218], [7.185, 7.794, 18.017], [1.827, 5.99, 23.739], [3.578, 6.31, 21.923], [1.825, 3.55, 23.678], [7.078, 6.311, 21.93], [0.085, 10.387, 17.928], [3.572, 3.58, 21.728], [0.076, 4.839, 23.308], [1.907, 10.199, 19.741], [0.078, 8.83, 21.737], [8.832, 2.469, 20.012], [0.06, 3.77, 19.559], [3.575, 4.84, 23.31], [5.327, 2.175, 22.216], [8.777, 10.266, 19.702], [4.755, 6.612, 16.352], [7.08, 10.093, 23.322], [5.098, 4.932, 19.352], [1.827, 2.175, 22.21], [7.065, 9.126, 19.562], [1.832, 8.801, 23.687], [8.827, 3.551, 23.682], [0.074, 3.581, 21.725], [1.711, 6.532, 18.463], [5.537, 6.554, 18.175], [0.068, 9.126, 19.622], [8.809, 7.719, 20.057], [7.077, 3.584, 21.73], [7.079, 1.061, 21.932], [8.83, 8.802, 23.695], [8.966, 0.894, 16.122], [0.668, 3.668, 15.217], [7.077, 4.84, 23.314], [7.102, 3.844, 19.548], [3.667, 9.036, 19.62], [9.426, 6.597, 16.252], [8.833, 0.744, 23.743], [8.846, 6.445, 18.354], [1.764, 2.428, 20.102], [0.066, 5.131, 17.906], [0.564, 1.156, 14.052], [8.888, 4.978, 19.818], [3.587, 8.833, 21.736], [0.092, 2.37, 18.111], [8.83, 7.429, 22.223], [1.723, 7.232, 13.294], [2.137, 5.96, 16.472], [1.93, 0.786, 16.289], [5.002, 1.808, 16.148], [1.151, 8.802, 12.478], [4.252, 2.075, 13.287], [6.986, 10.442, 17.693], [3.302, 10.049, 16.07], [8.129, 8.22, 14.674], [7.908, 2.464, 12.826], [5.368, 10.272, 19.74], [8.609, 0.14, 12.822], [8.583, 0.054, 10.936], [7.362, 10.105, 15.363], [10.44, 10.132, 13.066], [0.192, 6.692, 14.263], [2.613, 8.412, 16.249], [0.402, 5.325, 15.888], [0.203, 0.325, 15.854], [7.119, 2.456, 18.104]]}, "structure_after_r2SCAN": {"cell_angstrom": [10.5, 10.5, 29.0], "elements": "O O O O O Si O Si O O O O Si O Si O Si O Si O O O O Si O Si Si Si O Si O O O Si O Si Si O Si Si O O Si O O Si O Si O O O O O O O Si Si O O O O Si O O O O O O Si O O Si O Hf O O O O Hf Hf O O Hf O O Hf O O Hf O Hf O O O O O Hf O Hf O O O O O O O Hf O O O Hf Hf Hf O O Hf O Hf Hf O O O Hf Hf Hf O O O O O O Hf Hf Hf O O Hf O O O O O O Hf Ga O O O O O O Ga O Sm O O Ga Sm Ga O O Ga Ga O", "tags": "00010111010101100110000000010110111000000010110111001100010111111011110112222121121122112121222212112222122121122112121222111122211211121111121211111111111111111111", "positions_angstrom": [[1.98, 3.914, 8.014], [7.871, 2.614, 8.132], [5.545, 5.747, 6.636], [5.423, 8.416, 10.485], [4.013, 0.08, 6.056], [1.907, 6.147, 10.586], [5.823, 5.674, 10.096], [1.149, 9.166, 10.598], [9.98, 6.447, 5.254], [7.091, 4.596, 12.269], [4.756, 4.007, 8.404], [2.164, 3.36, 12.866], [0.583, 4.335, 8.744], [7.276, 10.04, 9.844], [3.375, 2.783, 12.002], [0.914, 9.46, 8.994], [7.845, 2.907, 6.517], [1.162, 7.538, 10.363], [3.202, 0.63, 9.897], [8.814, 4.104, 5.996], [8.344, 1.584, 5.682], [6.611, 7.559, 8.313], [1.002, 4.284, 5.6], [5.262, 9.753, 6.672], [1.362, 9.98, 6.48], [8.335, 0.04, 6.204], [10.143, 5.045, 6.095], [9.704, 7.868, 14.754], [5.351, 8.254, 6.049], [3.474, 7.325, 15.56], [0.862, 4.987, 10.157], [2.798, 0.661, 8.308], [2.664, 9.805, 10.617], [5.107, 1.484, 14.436], [2.301, 6.003, 12.104], [9.176, 7.733, 5.893], [5.084, 4.227, 6.834], [10.095, 8.07, 7.189], [2.203, 3.553, 6.426], [0.196, 9.522, 7.545], [6.27, 3.27, 6.266], [4.989, 9.603, 8.259], [0.783, 3.107, 13.668], [9.394, 0.018, 7.459], [8.399, 2.0, 10.674], [4.393, 4.776, 9.789], [2.123, 1.965, 6.121], [6.377, 7.294, 9.876], [7.371, 5.756, 17.801], [10.018, 3.547, 12.82], [6.756, 10.362, 6.543], [8.835, 9.25, 5.275], [4.648, 10.424, 14.67], [6.658, 1.366, 14.007], [10.26, 2.956, 8.916], [2.582, 0.539, 6.708], [6.294, 7.138, 6.766], [4.825, 0.625, 10.217], [7.734, 7.048, 6.085], [3.814, 7.827, 18.278], [8.287, 4.476, 9.88], [7.391, 5.302, 10.924], [7.702, 6.902, 10.738], [3.261, 5.906, 9.646], [2.708, 1.875, 10.817], [10.331, 5.324, 7.697], [4.236, 3.86, 11.093], [10.348, 10.222, 11.009], [8.724, 2.97, 9.429], [3.968, 10.715, 17.654], [3.7, 4.014, 6.018], [5.682, 9.862, 9.707], [10.321, 9.471, 14.868], [2.034, 7.986, 21.958], [5.531, 1.303, 23.485], [0.283, 1.617, 21.659], [5.53, 4.11, 23.423], [2.177, 5.46, 19.321], [9.034, 2.736, 21.952], [5.53, 1.738, 17.916], [0.272, 8.189, 17.95], [2.031, 1.304, 23.48], [3.775, 4.185, 19.432], [5.561, 2.988, 19.78], [5.535, 9.364, 23.431], [5.535, 7.987, 21.962], [3.679, 2.857, 17.957], [1.948, 8.267, 19.861], [3.784, 10.652, 23.057], [5.704, 8.236, 19.773], [0.285, 10.654, 23.055], [3.484, 7.442, 13.986], [3.783, 1.618, 21.665], [9.034, 6.551, 23.482], [5.529, 6.55, 23.485], [7.288, 9.395, 21.48], [1.984, 1.676, 18.095], [0.283, 6.87, 21.663], [8.944, 1.678, 17.964], [7.399, 8.312, 17.711], [2.032, 6.55, 23.478], [3.783, 6.87, 21.662], [2.03, 4.111, 23.418], [7.283, 6.871, 21.67], [0.219, 10.856, 17.68], [3.777, 4.14, 21.468], [0.281, 5.4, 23.047], [2.08, 10.724, 19.47], [0.283, 9.391, 21.477], [9.01, 3.0, 19.742], [0.267, 4.276, 19.307], [3.779, 5.4, 23.049], [5.532, 2.736, 21.956], [8.974, 10.802, 19.482], [4.967, 7.051, 16.124], [7.285, 10.653, 23.061], [5.297, 5.44, 19.106], [2.032, 2.735, 21.949], [7.264, 9.655, 19.304], [2.037, 9.362, 23.426], [9.032, 4.112, 23.421], [0.278, 4.141, 21.464], [1.932, 7.066, 18.146], [5.754, 7.053, 17.944], [0.242, 9.616, 19.362], [9.002, 8.253, 19.792], [7.281, 4.144, 21.47], [7.284, 1.621, 21.671], [9.035, 9.363, 23.434], [9.094, 1.327, 15.872], [0.778, 3.912, 15.085], [7.282, 5.401, 23.054], [7.29, 4.339, 19.291], [3.856, 9.532, 19.38], [9.51, 6.886, 16.044], [9.038, 1.304, 23.482], [9.039, 6.93, 18.11], [1.962, 2.962, 19.842], [0.289, 5.592, 17.659], [0.625, 1.406, 13.875], [9.105, 5.496, 19.573], [3.792, 9.394, 21.475], [0.278, 2.848, 17.873], [9.035, 7.99, 21.963], [1.918, 7.428, 13.122], [2.409, 6.202, 16.227], [2.069, 1.103, 16.064], [5.122, 2.127, 15.916], [1.193, 8.976, 12.429], [4.369, 2.135, 13.12], [7.186, 10.923, 17.531], [3.371, 10.293, 15.943], [8.284, 8.225, 14.153], [8.069, 2.713, 12.905], [5.544, 10.788, 19.525], [8.671, 0.283, 12.823], [8.56, 0.148, 10.944], [7.639, 10.177, 15.1], [10.505, 10.33, 12.98], [0.433, 6.911, 14.161], [2.661, 8.646, 16.135], [0.612, 5.602, 15.723], [0.31, 0.651, 15.709], [7.279, 2.959, 17.831]]}, "notes_on_the_results": {"known_limit": "Where our DFT code holds a lanthanide's 4f shell in the core, it uses pslibrary's PAW files with an added f projector. That projector was set by agreement with VASP, so a repeat in VASP isn't wholly independent. "}, "run_times": ["melt and quench of 2 cells with the learned potential PET-MAD, 64 runs (164 atoms): 2,119 to 5,181 s each on 4 vCPUs (AMD EPYC, Intel Xeon).", "r²SCAN relaxation in our DFT code, 128 runs (164 atoms): 123 to 855 s each on 16 vCPUs (AMD EPYC, Intel Xeon).", "HSE06 single point in our DFT code, 4 runs (164 atoms): 440 to 937 s each on 16 vCPUs (AMD EPYC, Intel Xeon)."]}